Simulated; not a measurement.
{"formula": "VRuSb", "space_group": "F-43m", "property": "lattice thermal conductivity", "of": {"temperature_K": 300}, "method": {"name": "the phonons' Boltzmann equation with three-phonon, four-phonon and isotope scattering, and wave-like tunnelling between branches, on forces from r²SCAN", "program": "The DFT code, phono3py 4.13 and FourPhonon 1.3, with our own scripts for the force constants", "known_error": "In our test of r²SCAN near 300 K on 44 crystals that are bonded in three dimensions, it lay typically 13% above single crystals' measured values and 50% above polycrystals', and one in ten was off by a factor of 2."}, "notes": ["The crystal is taken as perfectly ordered, and any mixing of its elements on one kind of site, as in a solid solution, would usually lower the conductivity, and greatly if their masses differ widely.", "The conductivity is a mean over directions, for the perfect lattice as it is at 0 K, whether or not that survives to this temperature.", "The force constants were fitted to the forces in 78 randomly displaced supercells, with Born charges found by perturbation theory with r²SCAN.", "The strongest bonds set the cubic forces' share, which says little of a loosely held atom.", "The carriers' medians are weighted by the heat that each mode carries, and that of the free path needn't be the product of the other two. These medians follow whichever modes still carry the heat, so more scattering can raise them.", "Branches are counted from the lowest at each wavevector.", "The phonons' mesh has 4,913 wavevectors, and a listed mode's share of the heat is that of all its equivalent wavevectors together. The modes nearest Γ also stand for the longer waves that the mesh misses, so their shares, and those of the lowest frequencies, depend on the mesh.", "The grains' walls are taken to scatter every phonon.", "Wavevectors q are in the reciprocal axes of the conventional cell.", "The values leave out spin–orbit coupling."], "caution": "The crystal's structure or ground state is in some doubt; see the notes after the results.", "values": {"conductivity_W_per_m_K": 17, "isotopically_pure_conductivity_W_per_m_K": 17, "conductivity_in_100_nm_grains_W_per_m_K": 9.6, "frequency_below_which_heat_is_carried_in_100_nm_grains_cm-1": {"50%": 89, "90%": 214}, "percent_of_heat_by_the_lowest_three_branches_in_100_nm_grains": 84, "lattice_thermal_diffusivity_mm2_per_s": 7.9, "isochoric_heat_capacity_MJ_per_m3_K": 2.12, "heat_carriers": {"median_free_path_nm": 65, "median_speed_km_per_s": 2.5, "median_lifetime_ps": 20, "percent_of_heat_capacity_that_carries_half_the_heat": 2.3}, "frequency_below_which_heat_is_carried_cm-1": {"50%": 73, "90%": 159}, "percent_of_heat_by_frequency_cm-1": {"0 to 25": 8, "25 to 50": 22, "50 to 75": 24, "75 to 100": 20, "100 to 125": 12, "125 to 150": 4, "150 to 175": 1, "175 to 200": 1, "200 to 225": 5, "over 225": 3}, "percent_of_heat_by_branch": {"1": 21, "2": 35, "3": 35, "4": 2, "5": 3, "6": 2, "7 to 9": 2}, "modes_that_carry_the_most_heat": [{"branch": 3, "at": "q = (1/17, 1/17, 1/17)", "equivalent_wavevectors": 8, "frequency_cm-1": 31, "speed_km_per_s": 5.4, "lifetime_ps": 140, "percent_of_heat": 5.8}, {"branch": 3, "at": "q = (3/17, 1/17, 1/17)", "equivalent_wavevectors": 24, "frequency_cm-1": 58, "speed_km_per_s": 5.2, "lifetime_ps": 47, "percent_of_heat": 3.7}, {"branch": 3, "at": "q = (2/17, 0, 0)", "equivalent_wavevectors": 6, "frequency_cm-1": 36, "speed_km_per_s": 5.4, "lifetime_ps": 91, "percent_of_heat": 2.5}, {"branch": 3, "at": "q = (2/17, 2/17, 0)", "equivalent_wavevectors": 12, "frequency_cm-1": 49, "speed_km_per_s": 5.1, "lifetime_ps": 50, "percent_of_heat": 2.1}, {"branch": 2, "at": "q = (3/17, 1/17, 1/17)", "equivalent_wavevectors": 24, "frequency_cm-1": 28, "speed_km_per_s": 2.6, "lifetime_ps": 93, "percent_of_heat": 1.8}, {"branch": 3, "at": "q = (3/17, 3/17, 1/17)", "equivalent_wavevectors": 24, "frequency_cm-1": 75, "speed_km_per_s": 4.9, "lifetime_ps": 27, "percent_of_heat": 1.6}, {"branch": 3, "at": "q = (5/17, 3/17, 1/17)", "equivalent_wavevectors": 48, "frequency_cm-1": 98, "speed_km_per_s": 4.3, "lifetime_ps": 17, "percent_of_heat": 1.6}, {"branch": 1, "at": "q = (1/17, 1/17, 1/17)", "equivalent_wavevectors": 8, "frequency_cm-1": 15, "speed_km_per_s": 2.6, "lifetime_ps": 170, "percent_of_heat": 1.5}], "heat_capacity_weighted_anharmonic_linewidth_percent_of_frequency": 0.61, "cubic_forces_at_classical_thermal_displacements_percent_of_harmonic": 14, "four_phonon_percent_of_heat_carrying_phonons_scattering": 6, "tunnelling_percent_of_conductivity": 0}, "structure": {"cell": {"a": 6.007}, "sites": [["V", "4a", 0, 0, 0], ["Ru", "4c", 0.25, 0.25, 0.25], ["Sb", "4b", 0.5, 0.5, 0.5]], "relaxed_in": "r²SCAN", "starting_structure": "a calculated one from the Materials Project"}, "ground_state": {"method": "r²SCAN", "program": "dft", "energy_above_hull_meV_per_atom": 14, "magnetic_order": "none"}, "notes_on_the_results": {"notes": ["The conductivity would be 7% higher without four-phonon scattering, and unchanged in the relaxation-time approximation.", "Our own correction for the longest sound waves, which phono3py's mesh samples poorly, gives 7% of the conductivity.", "By the fitted force constants, the lowest optical mode at Γ is 195 cm⁻¹, with 77% of its kinetic energy on V and 21% on Sb; and the lowest mode of the waves that double the cell, at X, is 79 cm⁻¹, moving the atoms mostly across the wavevector, with 52% of its kinetic energy on Sb and 39% on Ru.", "A separate calculation of its harmonic spectrum, by frozen waves, found no imaginary mode at its own wavevectors.", "The remaining notes are on the crystal's structure and ground state.", "In r²SCAN, a gap as narrow as this crystal's is often half the real one, or less."]}, "run_times": {"this_property": ["Drawing of randomly displaced supercells: 1 s on 4 vCPUs (AMD EPYC).", "r²SCAN single point, 76 runs: from 17 s (18 atoms, 24 k-points) to 44 s (30 atoms, 16 k-points) on 4 vCPUs (AMD EPYC), summing to 36 min.", "r²SCAN single point, 6 runs (30 atoms): from 13 s (18 k-points) to 46 s (48 k-points) on 16 vCPUs (AMD EPYC), summing to 2.4 min.", "r²SCAN DFPT permittivity and Born charges with their ground state (3 atoms, 432 k-points, further k-points of its own for the field's response): 13 s on 4 vCPUs (AMD EPYC).", "phono3py and FourPhonon, phonon Boltzmann transport with three-phonon scattering and randomly sampled four-phonon processes, after a fit of force constants to given forces (3 atoms, 4,913 three-phonon q-points): 62 s on 16 vCPUs (Intel Xeon).", "Together these used 3.3 vCPU-hours."]}}